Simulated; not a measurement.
{"formula": "Ir2Ga5", "space_group": "C2/c", "property": "Mössbauer parameters", "of": {"nucleus": "193Ir"}, "method": {"name": "r²SCAN", "program": "dft", "known_error": "These runs use's own PAW data, which differ from the ground state's."}, "notes": ["Spin–orbit coupling is left out, which can move the gradients at and beside Ir. In our tests it moved some heavy elements' by next to nothing, and Bi's in Bi₂Se₃ by over half."], "values": {"sites": {"Ir": {"isomer_shift_mm_per_s": -0.06, "quadrupole_splitting_mm_per_s": -1.88, "Vzz_1e21_V_per_m2": -11.6, "asymmetry": 0.57, "Vzz_axis": "at 85° to its shortest bond (to Ga)"}}}, "structure": {"cell": {"a": 13.123, "b": 4.775, "c": 7.463, "beta": 104.12}, "sites": [["Ir", "8f", 0.1089, 0.1519, 0.071], ["Ga", "4e", 0, 0.8465, 0.25], ["Ga", "8f", 0.0787, 0.3484, 0.4208], ["Ga", "8f", 0.2255, 0.0817, 0.842]], "relaxed_in": "r²SCAN", "starting_structure": "a calculated one from the Alexandria database"}, "ground_state": {"method": "r²SCAN", "program": "dft", "energy_above_hull_meV_per_atom": 23, "magnetic_order": "none"}, "notes_on_the_results": {"notes": ["The parameters are for atoms at rest. Velocities are for the γ ray of 73 keV. The splitting has the sign of eQVzz, for the ground level's tabulated quadrupole moment Q of +751 mb (Stone, IAEA, INDC(NDS)-0833, 2021).", "By Löwdin's projections in the DFT code, Ir's d orbitals hold 8.11 electrons, and dxy + dx²−y² − (dxz + dyz)/2 − dz² is +0.01, with z along the axis of Vzz. These counts move charge from anions to cations, so they compare only between sites with like neighbours, and to about 0.03 electron. A positive imbalance makes Vzz more positive, but uneven p orbitals, which aren't counted, often outweigh it.", "The isomer shift is against Ir metal, from the density at the nucleus by a straight line that is fitted to the measured shifts of 7 sites. So few sites make the known error itself unsure, and five of them are complex ions, which we calculated in salts of our own choice."]}, "run_times": {"this_property": ["r²SCAN single point with electric field gradients (14 atoms, 972 k-points): 29 s on 16 vCPUs (Intel Xeon).", "r²SCAN single point with electric field gradients on a coarser k-mesh as a check (14 atoms, 432 k-points): 2.2 min on 4 vCPUs (Intel Xeon).", "r²SCAN single point (14 atoms, 432 k-points): 25 s on 16 vCPUs (AMD EPYC).", "Together these used 23 vCPU-minutes."]}}